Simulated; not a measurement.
{"formula": "MgInCrO4", "space_group": "P4_122", "property": "orbital make-up of the electronic states", "method": {"name": "r²SCAN+U (U = 1 eV on Cr), with Löwdin's projections of the states", "program": "our DFT code", "known_error": "In our tests on eleven compounds of Cr to Ni, VASP's U, which acts on other orbitals than our DFT code's, gave the d states 1 to 9 points more of the valence edge, in one made the lowest empty state another band's, and moved the d states' centre up by up to 0.4 eV and the anion's p down by up to 0.6 in the five where those were compared, while another choice of orbitals often changes a share by 10 to 60% of itself."}, "notes": ["Our DFT code projects the states on free atoms' orbitals, made orthogonal by Löwdin's method, and our own script averages over energy, so counts and shares are approximate.", "A shell's centre is the mean energy of the middle 80% of its filled states, over all its element's atoms, and its marks are the means around their 10% and 90% points. Its count includes its share of the bonds, so a formally empty shell has one too.", "What a shell has below the lowest energy that is counted, as in the 2s bands of N, O and F, is left out, so its count can be short.", "Energies are from the valence-band top, and states are counted down to −12 eV, or −17 for In 5s. A shell may have gaps between its marks, so its centre is a mean and needn't be a level. Weight in a distant band can pull a mark far out, and the centre too.", "The U lowers the filled states of the shell that it acts on and raises the empty ones, so these figures depend on its size.", "The shares of the highest filled and the lowest empty state are means over any states that are degenerate with them. Those within 0.3 eV can differ, since a flatter band nearby can outweigh that state.", "These states are calculated without spin–orbit coupling, which would split In 5p.", "The remaining notes are on the crystal's structure and ground state.", "In our tests on oxides, the gap in r²SCAN with a U missed measured ones by 0.5 eV on average, and was about as often too wide as too narrow.", "r²SCAN+U can choose the wrong magnetic order, or give one to a crystal that really has none."], "caution": "Some of these results are doubtful; see the notes after them.", "structure": {"cell": {"a": 6.13, "c": 8.595}, "sites": [["Mg", "4c", 0.2509, 0.2509, 0.375], ["In", "4a", 0, 0.2631, 0], ["Cr", "4b", 0.5, 0.2641, 0], ["O", "8d", 0.0283, 0.2661, 0.7481], ["O", "8d", 0.267, 0.4918, 0.9836]], "relaxed_in": "r²SCAN+U (U = 1 eV on Cr)", "starting_structure": "a calculated one from the Open Quantum Materials Database"}, "values": {"filled_shells": {"In 5s": {"electrons_per_atom": 0.5, "centre_eV": -5.26, "lower_mark_eV": -6.0, "upper_mark_eV": -2.1}, "In 5p": {"electrons_per_atom": 0.7, "centre_eV": -3.85, "lower_mark_eV": -5.1, "upper_mark_eV": -1.9}, "Cr 3d": {"electrons_per_atom": 4.1, "centre_eV": -1.81, "lower_mark_eV": -4.9, "upper_mark_eV": -0.1}, "O 2p": {"electrons_per_atom": 5.1, "centre_eV": -2.89, "lower_mark_eV": -4.9, "upper_mark_eV": -1.2}}, "shares_within_0.3_eV_of_the_valence_band_top_percent": {"Cr 3d": 63, "O 2p": 32, "In 5p": 1, "In 5s": 1, "the rest": 3}, "shares_within_0.3_eV_of_the_conduction_band_bottom_percent": {"In 5s": 25, "O 2p": 13, "Cr 3d": 2, "In 5p": 2, "the rest": 58}, "shares_of_the_highest_filled_state_percent": {"Cr 3d": 58, "O 2p": 39, "In 5p": 1, "In 5s": 1, "the rest": 2}, "shares_of_the_lowest_empty_state_percent": {"In 5s": 25, "O 2p": 10, "Cr 3d": 1, "the rest": 63}}, "ground_state": {"method": "r²SCAN+U", "program": "our DFT code", "energy_above_hull_meV_per_atom": 42, "magnetic_order": "antiferromagnetic"}, "notes_on_the_results": {"notes": ["The rest of the states lies in shells that aren't named, such as most elements' outer s, or in no orbital, as between the atoms. At the conduction-band bottom it is so large that the named shells are a poor description. Most metals' empty p shells aren't projected on, so their neighbours' counts and shares take in part of that weight."]}, "run_times": {"this_property": ["Our DFT code, r²SCAN+U single point with density of states (56 atoms, 3×3×3 k-mesh, 7×7×7 k-mesh for the density of states, spin-polarised): 3.9 min on 16 vCPUs (AMD EPYC)."]}}